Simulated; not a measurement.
{"formula": "LuY15O24", "space_group": "C2", "property": "large polarons", "method": {"name": "r²SCAN, by Fröhlich's model and Feynman's solution of it, from the band masses, the Born charges and the vibrations at Γ", "program": "dft", "known_error": "In our tests on six simple semiconductors and halides, the electrons' coupling lay within 20% of the value that follows from measurements in five (listed by Devreese, arXiv:cond-mat/0004497) and was half of it in CuCl (whose measured phonon we took from memory), and holes, edges of d or f bands and compounds of Pb, Bi or Po weren't tested."}, "notes": ["r²SCAN puts lutetium's filled 4f level too high, which may make the holes too heavy. In our tests on 66 wide-gap oxides of Lu, their conductivity mass in r²SCAN was typically 1.5 times that on HSE06's bands, and in 20 it was over twice that.", "Masses are in electron masses, at the polar phonons' energy from each band edge, and α is the Fröhlich coupling. The model leaves out short-range forces, which can trap a carrier whatever its α.", "Here k is in the reciprocal vectors of the cell that is given.", "The remaining notes are on the crystal's structure and ground state.", "The gap in r²SCAN is typically 20 to 30% too narrow, by our tests."], "values": {"electron_frohlich_coupling": 1.92, "electron_polaron_binding_meV": 143, "electron_polaron_mass_m_e": 0.83, "hole_frohlich_coupling": null, "hole_polaron_binding_meV": null, "hole_polaron_mass_m_e": null, "mean_longitudinal_polar_phonon_meV": 73}, "structure": {"cell": {"a": 14.973, "b": 10.594, "c": 10.593, "beta": 134.95}, "sites": [["Lu", "2a", 0, 0.0005, 0], ["Y", "2a", 0, 0.4996, 0], ["Y", "2b", 0, 0.4345, 0.5], ["Y", "2b", 0, 0.9348, 0.5], ["Y", "4c", 0.0001, 0.2166, 0.2495], ["Y", "4c", 0.0008, 0.7181, 0.25], ["Y", "4c", 0.2169, 0.9677, 0.9676], ["Y", "4c", 0.218, 0.467, 0.4684], ["Y", "4c", 0.2496, 0.2166, 0.2816], ["Y", "4c", 0.2494, 0.7179, 0.2168], ["O", "4c", 0.0964, 0.8492, 0.9893], ["O", "4c", 0.0985, 0.0874, 0.7078], ["O", "4c", 0.0985, 0.3469, 0.2077], ["O", "4c", 0.0985, 0.5874, 0.4892], ["O", "4c", 0.1284, 0.0741, 0.2777], ["O", "4c", 0.1302, 0.358, 0.7821], ["O", "4c", 0.1298, 0.5773, 0.9779], ["O", "4c", 0.1301, 0.858, 0.479], ["O", "4c", 0.139, 0.1182, 0.0201], ["O", "4c", 0.1407, 0.315, 0.5203], ["O", "4c", 0.1413, 0.6185, 0.2615], ["O", "4c", 0.1411, 0.8153, 0.7622]], "relaxed_in": "r²SCAN", "starting_structure": "a guess, made by putting other elements into another crystal's structure, and relaxing or resizing it with learned potentials"}, "ground_state": {"method": "r²SCAN", "program": "dft", "energy_above_hull_meV_per_atom": 1, "magnetic_order": "none"}, "notes_on_the_results": {"notes": ["ε∞ is 3.76 and ε₀ is 12.8, and 1/ε∞ − 1/ε₀, as a mean over directions, is 0.188. The longitudinal polar modes that screen most lie at about 72 meV.", "Electrons, at Γ: the conductivity mass is 0.57, and α uses ⟨√m⟩² = 0.55. Summed over the polar modes, α is 1.92, and with a mean phonon of 73 meV the length √(ħ/2mω) is 9.7 Å. The polaron is bound by 143 meV, and its mass is 0.83.", "Holes, at a point near k = (0.5, 0, 0): the conductivity mass is 6.5, and α uses ⟨√m⟩² = 5.5. Summed over the polar modes, α is 6.06, and with a mean phonon of 73 meV the length √(ħ/2mω) is 3.1 Å. The polaron is bound by 495 meV, and its mass is 67. With the band's anisotropy, the coupling adds to the polaron's mass, to first order, as α = 7.52 would in a round band. By direction and band, the masses run from about 2.2 to 18 or more, so one mass stands for them only roughly. The polaron's binding and mass are unsure, since so strongly coupled a carrier may well trap itself and hop, which a large polaron's model doesn't describe. Many carriers would lie further from the edge than the band was followed, so the conductivity mass and the polaron's mass are rough. None of these numbers for the holes counts as a value, since in r²SCAN another valley at a point near k = (0.28, 0, −0.32), or a flat stretch of the band, lies within 0.05 eV of their edge, and the model leaves that out.", "Each band within 0.12 eV of an edge is calculated out to 0.4 Å⁻¹ from it, and interpolated smoothly between the calculated directions. The conductivity mass is from the carriers' mean squared speed in those bands, by Boltzmann's weights. Their kT is set to two fifths of the phonons' energy, so that a parabolic band's current would be carried at that energy.", "For the coupling and the range of masses, a band is taken as a parabola in each direction, which understates α and the polaron's mass where it flattens further out. Where it doesn't reach the phonons' energy, the parabola is fitted where it comes nearest to that, and is rough. In the coupling, a split-off band counts by its Boltzmann factor at 300 K, or is left out if it's over 0.04 eV away and flat in some direction. A polaron's mass is the conductivity mass times the factor that Feynman's whole solution gives for the ellipsoid that best fits its band."]}, "run_times": {"this_property": ["r²SCAN DFPT Γ-point phonons, permittivity and Born charges with their ground state (40 atoms, 24 k-points, further k-points of its own for the field's response): 7.2 min on 16 vCPUs (Intel Xeon).", "r²SCAN single point with band energies, 5 runs (40 atoms, 24 k-points): from 22 s (bands at 10 k-points) to 2.8 min (bands at 196 k-points) on 16 vCPUs (Intel Xeon), summing to 6.4 min.", "Together these used 3.6 vCPU-hours."]}}